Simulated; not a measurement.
{"formula": "Rb2Be2Si2O7", "space_group": "Pnn2", "property": "surface energy and band edges", "of": {"face": "(0 2 1)", "terminations": ["Be, with Be at 0.11 Å and SiO2 at 0.25 Å beneath it as cut", "RbO, with RbO at 0.20 Å and Si at 0.33 Å beneath it as cut"]}, "method": {"name": "r²SCAN on a slab", "program": "dft"}, "notes": ["The cut breaks 16.8 Rb–O (2.86 to 3.48 Å), 2.0 Be–O (1.53 Å) and 2.0 Si–O (1.64 Å) bonds per nm², besides 2.0 Rb–O (3.56 Å) contacts, for the two new faces together.", "The slab's two sides differ, so its energy and stress are their means, and any pair of numbers is in the order of the terminations.", "The slab is bare and stoichiometric. A learned potential (PET-OMat) chose its cut.", "The remaining notes are on the crystal's structure and ground state.", "The gap in r²SCAN is typically 20 to 30% too narrow, by our tests."], "caution": "Some of these results are doubtful; see the notes after them.", "structure": {"cell": {"a": 5.146, "b": 8.307, "c": 8.917}, "sites": [["Rb", "2a", 0, 0, 0], ["Rb", "2b", 0, 0.5, 0.0518], ["Be", "4c", 0.0026, 0.257, 0.6869], ["Si", "4c", 0.0022, 0.1976, 0.3561], ["O", "2a", 0, 0, 0.3665], ["O", "4c", 0.0765, 0.2634, 0.5208], ["O", "4c", 0.215, 0.2461, 0.8064], ["O", "4c", 0.2166, 0.2499, 0.2334]], "relaxed_in": "r²SCAN", "starting_structure": "a calculated one from the Materials Project", "slab": {"atoms": 130, "thickness_A": 18.8, "surface_cell": {"a": 5.15, "b": 19.67, "gamma": 90.0}}}, "values": {"mean_surface_energy_J_per_m2": null, "ionisation_energy_eV": null, "electron_affinity_eV": null}, "ground_state": {"method": "r²SCAN", "program": "dft", "energy_above_hull_meV_per_atom": 2, "magnetic_order": "none"}, "notes_on_the_results": {"notes": ["As cut, the slab has an electric field inside, from a polar cut or from charge that passes between its sides, and it wasn't relaxed. Another termination of this face needn't have one. Such a field tilts a slab's levels, and makes its energy depend on its thickness. So its figures are unreliable, and none is given as a value."], "on_the_method": {"known_error": "None applies, since it gives no value."}}, "run_times": {"this_property": ["The learned potential PET-OMat, first guess at the structure, which DFT may not use (26 atoms): 10 s on 4 vCPUs (AMD EPYC).", "The learned potential PET-OMat, screening and relaxations of candidate slabs, 5 runs: from 3.8 min (at most 128 atoms, 1 face) to 16 min (at most 128 atoms, 13 faces) on 16 vCPUs, summing to 35 min.", "r²SCAN single point, 16 runs: from 16 s (52 atoms, 6 k-points, cell with vacuum) to 7.2 min (156 atoms, 30 k-points, cell with vacuum) on 16 vCPUs, summing to 34 min.", "r²SCAN single point, 4 runs: from 16 s (26 atoms, 36 k-points) to 33 s (52 atoms, 16 k-points) on 4 vCPUs (AMD EPYC), summing to 95 s.", "r²SCAN relaxation in a fixed cell, 5 runs (cell with vacuum): from 34 s (52 atoms, 8 k-points, 6 steps) to 1.8 min (104 atoms, 4 k-points, 13 steps) on 16 vCPUs (AMD EPYC), summing to 5.8 min.", "r²SCAN single point with band energies, 2 runs (cell with vacuum): 86 s (78 atoms, 12 k-points, bands at 29 k-points) and 1.8 min (104 atoms, 9 k-points, bands at 20 k-points) on 16 vCPUs (AMD EPYC).", "r²SCAN single point with band energies, 2 runs (26 atoms, bands at 1 k-point): 14 s (16 k-points) and 15 s (24 k-points) on 4 vCPUs (AMD EPYC).", "HSE06 single point with band energies (26 atoms, 16 k-points, bands at 1 k-point): 30 s on 16 vCPUs (AMD EPYC).", "HSE06 single point (52 atoms, 6 k-points, cell with vacuum): 63 s on 16 vCPUs (AMD EPYC).", "Together these used 21 vCPU-hours.", "These runs were for 6 cuts of its faces together."]}}